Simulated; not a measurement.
{"formula": "Hg4CdS5", "space_group": "P3m1", "property": "effective masses", "method": {"name": "r²SCAN+rVV10 without spin–orbit coupling or phonons, as the bare bands' conductivity masses, averaged over each edge's carriers at 300 K", "program": "The DFT code and BoltzTraP2 26.3.1", "known_error": "Our tests don't cover masses that fail their checks, or that are from a gap under 0.1 eV."}, "notes": ["Carrier masses, by BoltzTraP2 on the DFT code's bands in r²SCAN+rVV10 without spin–orbit coupling, whose gap is 0.07 eV. They are averaged over the carriers in all of a band edge's valleys at 300 K, with one relaxation time. The figures in these notes are only a guide, and aren't given as values."], "caution": "Some of these results are doubtful; see the notes after them.", "structure": {"cell": {"a": 4.165, "c": 33.946}, "sites": [["Hg", "1a", 0, 0, 0], ["Hg", "1a", 0, 0, 0.1988], ["Hg", "1a", 0, 0, 0.3979], ["Hg", "1a", 0, 0, 0.5987], ["Hg", "1a", 0, 0, 0.7994], ["Hg", "1b", "1/3", "2/3", 0.4984], ["Hg", "1b", "1/3", "2/3", 0.6991], ["Hg", "1b", "1/3", "2/3", 0.8998], ["Cd", "1b", "1/3", "2/3", 0.1], ["Cd", "1b", "1/3", "2/3", 0.2989], ["S", "1a", 0, 0, 0.1235], ["S", "1a", 0, 0, 0.3225], ["S", "1a", 0, 0, 0.5233], ["S", "1a", 0, 0, 0.724], ["S", "1a", 0, 0, 0.9247], ["S", "1b", "1/3", "2/3", 0.025], ["S", "1b", "1/3", "2/3", 0.224], ["S", "1b", "1/3", "2/3", 0.423], ["S", "1b", "1/3", "2/3", 0.6237], ["S", "1b", "1/3", "2/3", 0.8244]], "relaxed_in": "r²SCAN+rVV10", "starting_structure": "a calculated one from the Alexandria database"}, "values": {"electron_mass_mₑ": null, "hole_mass_mₑ": null}, "ground_state": {"method": "r²SCAN+rVV10", "program": "dft", "energy_above_hull_meV_per_atom": 36, "magnetic_order": "none"}, "notes_on_the_results": {"notes": ["Electrons, whose edge lies at Γ: 0.030 mₑ in the ab plane and 0.051 along c, with a harmonic mean of 0.034. Their density-of-states mass, with all bands and valleys, is 0.027 mₑ. At the edge's own wavevector, the next band lies 0.86 eV higher. Among the states within 0.1 eV of the edge, that vertical distance falls to about 0.64 eV.", "Holes, whose edge lies at Γ: 0.74 mₑ in the ab plane and 12.1 along c, with a harmonic mean of 1.08. Their density-of-states mass, with all bands and valleys, is 1.39 mₑ. Two bands meet at the edge.", "With a gap under 0.1 eV the masses are unsure, since a slight error in the levels could close it, or change a light mass greatly.", "The remaining notes are on the crystal's structure and ground state.", "In r²SCAN+rVV10, a gap as narrow as this crystal's is often half the real one, or less."]}, "run_times": {"this_property": ["r²SCAN+rVV10 single point with band energies, 6 runs (20 atoms, 144 k-points): from 17 s (bands at 23 k-points) to 78 s (bands at 320 k-points) on 16 vCPUs (AMD EPYC), summing to 4.0 min.", "BoltzTraP2, band interpolation and Boltzmann transport (20 atoms, 12 bands, 97 irreducible k-points): 7 s on 4 vCPUs (AMD EPYC).", "Together these used 64 vCPU-minutes."]}}